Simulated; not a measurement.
{"film": "amorphous In–Ga oxide (In:Ga = 1:1)", "defect": "an oxygen vacancy", "method": "Plane-wave PAW DFT in VASP 6.6.1, with the potentials In_d, Ga_d_GW, Zn, O and H, at 450 eV, in a periodic amorphous cell of about 72 metal atoms, made self-consistent at the one k-point (¼, ¼, ¼). Each run begins with a rough one in PBEsol, which in a charged cell gives a BRMIX warning, as it starts from neutral atoms. Every run is a single point at a structure that r²SCAN relaxed in our DFT code, in a cell that a learned potential had quenched. A defect's structure is a minimum from a search about one site. It needn't be the lowest there, nor its charge the stable one. The cell has one defect for about 100 O, and a uniform background cancels any charge. Its O are matched to the perfect film's by the least movement, which also names any vacant site, and a distance from the defect is from the nearest of that site and its H. r²SCAN and LAK are meta-GGAs, and HSE06 is a screened hybrid. A quadrupole coupling, as NMR sees it, is C_Q = eQV_zz/h, where V_zz is the largest principal value in size of the electric field gradient at the nucleus, with the atoms at rest and no spin. η is that tensor's asymmetry, from 0 to 1, and near 1 the sign of C_Q means little. Q is 2.85783 for ²H, −25.58 for ¹⁷O, 772 for ¹¹⁵In, 107 for ⁷¹Ga and 122 for ⁶⁷Zn, in mb (Pyykkö, Mol. Phys. 116, 1328, 2018), the last good to 8%. The cores are frozen, so their polarisation is left out. The atoms described are any H, any hydroxyl's O, the nearest metal to any H on metal and, where electrons are trapped, the nearby metal or pair of metals whose spheres gain most s electrons in r²SCAN. Beside an H, those must also match the metals that hold the electrons in our DFT code. If that leaves no O or no metal, the most changed one is added, which is that within 4 Å whose 1s level the defect moves most, up or down. In, Ga and Zn count as bonded to O within 2.65, 2.35 and 2.5 Å, and to H within 2.45, 2.2 and 2.25, and H to O within 1.3.", "film's_making": "The film is modelled by 8 cubic, periodic and stoichiometric cells of 180 atoms, with no surface and no hydrogen of their own. A learned potential cooled each from a melt, at 10 K/ps from 1,900 to 700 K, at no pressure. r²SCAN relaxed the cells to zero pressure, though a cube keeps a shear stress of about 1 GPa, and aged them: it put a vacancy (neutral, and +2) or a proton at each O, or a hydride beside each metal atom, relaxed, undid that and relaxed again, and kept any form that was over 0.04 eV lower with no O–O or metal–metal bond. A wider search can still find lower ones. A sputtered or ALD film isn't made so, and its structure may differ.", "known_errors": "Against PySCF's r²SCAN with all electrons in 11 small molecules, the gradients at In, Ga and Zn were on average 10 to 12% too small with the usual potentials, and 2 to 4% with semicore ones, which free the next s and p shells. With either they were about 4% too small at O, and 3% too large at H. In four cells of amorphous InGaZnO₄, semicore potentials raised In's by 10%, Ga's by 9% and Zn's by 4%. No value here is corrected for that. In five defects' cells with the usual potentials, a cutoff of 600 eV or four k-points moved an element's in r²SCAN by under 1% on average. No larger cell was tried, and no second code has repeated a film.", "lab_check": "Against seven measured couplings of Zn, Ga and O in crystalline oxides and hydroxides, r²SCAN's median miss was 20%, which misses our bar of 15%, LAK's 20% and HSE06's 18%. r²SCAN's were 20 to 26% too small at three Ga, 43% at the one Zn, and up to 17% too large at three O. With semicore potentials, which we tried afterwards, its median miss was 18%. We found none at In or H, or in a film.", "series": "Quadrupole couplings: oxygen vacancies in amorphous In–Ga oxide (In:Ga = 1:1)", "cell": {"name": "cell 6, site 109", "atoms_with_no_defect": "In36 Ga36 O108", "side_Å": 13.23, "film's_density_g/cm³": 6.02}, "charge": "0", "metals_about_the_vacant_site_in_the_perfect_film": "InGa2", "atoms_within_4_Å_of_the_defect_or_described_below,_by_their_numbers_in_this_cell,_xyz_in_Å": "the vacant site: 0.00 0.00 0.00; Ga 48: 1.27 -0.20 0.69; Ga 63: -0.97 0.98 0.98; O 128: 1.71 -0.62 -1.11; In 12: -0.09 -0.87 -2.17; O 120: -0.21 1.35 -2.11; O 173: -2.15 -0.48 1.50; O 75: 1.64 -1.85 1.56; O 74: -2.37 1.84 -0.14; O 162: -0.08 3.10 0.33; O 89: -1.61 -2.43 -1.27; O 93: 3.22 0.13 1.02; O 169: -1.25 1.75 2.67; O 83: 1.36 0.05 3.18; In 4: -2.92 -1.92 0.33; In 31: 0.87 3.08 -1.60; O 166: -1.70 -0.30 -3.41; Ga 64: -1.77 3.54 -0.39; Ga 56: -1.53 1.58 -3.33", "nuclei": [{"nucleus": "¹⁷O of atom 128", "is": "the most changed O within 4 Å", "neighbours_(and_how_many_O_each_metal_has)": "Ga at 1.90 Å (3 O), In at 2.10 Å (6 O), In at 2.17 Å (6 O)", "from_the_defect_Å": 2.13, "in_the_perfect_film": "Ga at 1.88 Å (4 O), Ga at 2.00 Å (6 O), In at 2.27 Å (6 O), In at 2.43 Å (6 O)", "moved_from_there_Å": 0.69, "in_the_perfect_film_in_r²SCAN": {"C_Q_MHz": -3.86, "η": 0.87}, "C_Q_MHz": {"r²SCAN": 4.51, "LAK": 4.08, "HSE06": 4.79}, "η": {"r²SCAN": 0.66, "LAK": 0.69, "HSE06": 0.66}}, {"nucleus": "⁷¹Ga of atom 63", "is": "a metal with a share of the trapped electrons", "neighbours": "O at 1.88, 1.95 and 1.99 Å; nearest metal Ga at 2.55 Å", "from_the_defect_Å": 1.69, "in_the_perfect_film": "O at 1.85, 1.85, 1.89 and 1.90 Å; nearest metal Ga at 3.00 Å", "moved_from_there_Å": 0.3, "s_electrons_gained_in_r²SCAN": 0.1, "in_the_perfect_film_in_r²SCAN": {"C_Q_MHz": -14.5, "η": 0.71}, "C_Q_MHz": {"r²SCAN": -19.1, "LAK": -20.8, "HSE06": -20.2}, "η": {"r²SCAN": 0.24, "LAK": 0.23, "HSE06": 0.23}}, {"nucleus": "⁷¹Ga of atom 48", "is": "a metal with a share of the trapped electrons", "neighbours": "O at 1.90, 1.90 and 2.00 Å; nearest metal Ga at 2.55 Å", "from_the_defect_Å": 1.46, "in_the_perfect_film": "O at 1.83, 1.83, 1.85 and 1.88 Å; nearest metal Ga at 2.75 Å", "moved_from_there_Å": 0.63, "s_electrons_gained_in_r²SCAN": 0.08, "in_the_perfect_film_in_r²SCAN": {"C_Q_MHz": 26.3, "η": 0.59}, "C_Q_MHz": {"r²SCAN": 25.3, "LAK": 26.1, "HSE06": 26.2}, "η": {"r²SCAN": 0.93, "LAK": 0.98, "HSE06": 0.95}}], "other_atoms_within_4_Å": {"columns": "the atom (and its neighbours), its distance from the defect in Å, C_Q in MHz in the perfect film in r²SCAN, the same here in r²SCAN, LAK and HSE06, and η here in r²SCAN", "rows": ["In 12 (6 O) 2.34 236 331 328 347 0.43", "O 120 (In2Ga) 2.51 5.34 5.59 5.26 5.79 0.21", "O 173 (In2Ga) 2.66 5.96 6.01 5.52 6.26 0.44", "O 75 (InGa2) 2.92 4.97 4.29 4.01 4.44 0.09", "O 74 (InGa2) 3.01 5.54 5.87 5.46 6.10 0.23", "O 162 (In2Ga) 3.12 2.73 2.98 2.95 3.12 0.37", "O 89 (In4, was In3) 3.18 -3.90 4.11 3.75 4.36 0.34", "O 93 (InGa3, was Ga3) 3.38 5.17 -3.73 3.54 -3.93 0.99", "O 169 (InGa2) 3.43 -6.01 -5.27 -4.99 -5.45 0.80", "O 83 (Ga3) 3.45 3.97 3.15 3.06 3.28 0.84", "In 4 (4 O) 3.51 329 319 315 339 0.82", "In 31 (5 O) 3.58 422 398 391 415 0.07", "O 166 (InGa2) 3.82 4.11 4.28 3.94 4.49 0.28", "Ga 64 (4 O) 3.98 22.0 21.4 21.3 22.1 0.53", "Ga 56 (4 O) 3.98 -27.6 -24.9 -25.2 -26.1 0.49"]}, "run_times": ["r²SCAN ground state, with core levels and field gradients, in VASP, 2 runs (179 to 180 atoms): 664 to 756 s each on 16 vCPUs (AMD EPYC).", "LAK ground state, with core levels and field gradients, in VASP (179 atoms): 1,469 s on 16 vCPUs (AMD EPYC).", "HSE06 ground state, with core levels and field gradients, in VASP (179 atoms): 3,522 s on 16 vCPUs (AMD EPYC)."]}